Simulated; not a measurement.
{"formula": "Ga2SiS", "space_group": "I-42d", "property": "point defect", "of": {"defect": "F on S's site"}, "method": {"name": "HSE06 supercell at one k-point, with the atoms held where r²SCAN left them after a search in PBEsol, and corrected for its size", "program": "VASP 6.6.1, with our DFT code for the band gap and the permittivities, and pydefect 0.10.1 for the correction"}, "notes": ["Charges from +1 to −1 were calculated, in a supercell of 48 atoms whose images lie 10.4 Å apart. There, at one mean-value k-point, away from Γ, VASP relaxed twelve defect structures with PBEsol, and then, with r²SCAN, the best at each charge that the defect held. A relaxation stops, often at its first step in the second functional, once it is predicted to gain under 4 meV more in the first or 8 meV in the second, and that gain is counted. One that runs out of steps may have up to 50 meV left. The size correction (after Kumagai and Oba) uses a static permittivity of 13.5 to 14.8 by axis.", "Only the nearest neighbours are listed, so longer bonds may be left out.", "The remaining notes are on the crystal's structure and ground state.", "The gap in r²SCAN is typically 20 to 30% too narrow, by our tests."], "values": {"host_band_gap_eV": 2.12, "stable_charges": [1, -1], "transition_levels": [{"charges": "+1/-1", "above_valence_band_eV": 1.1, "below_conduction_band_eV": 1.01}]}, "structure": {"cell": {"a": 5.536, "c": 11.236}, "sites": [["Ga", "8d", 0.2392, 0.25, 0.125], ["Si", "4a", 0, 0, 0], ["S", "4b", 0, 0, 0.5]], "relaxed_in": "r²SCAN", "starting_structure": "a calculated one from the Alexandria database"}, "ground_state": {"method": "r²SCAN", "program": "our DFT code", "energy_above_hull_meV_per_atom": 51, "magnetic_order": "none"}, "notes_on_the_results": {"notes": ["VASP then ran HSE06 on three of the defect's structures and on the perfect cell, with the atoms held. Those are the states that were stable in r²SCAN or might become so, and the hybrid hasn't tested any other charge. The valence-band top is the perfect cell's highest level, moved by r²SCAN's step from its k-point to the true top, and the gap of 2.1 eV is HSE06's by our DFT code.", "As the Fermi level rises through the gap, the defect's charge goes from +1 to −1. (+1/−1) lies 1.10 eV above the valence-band top and 1.01 eV below the conduction-band bottom. It takes more than one electron at once (negative U), and there the charge 0 lies 0.34 eV higher.", "Counting from the valence-band top, the study from r²SCAN's energies, in the same gap, has (+1/−1) at 1.03 eV.", "At a charge of +1, it has 2 Ga at 2.04 Å, where S had 4 Ga at 2.44 Å (of which 2 Ga are now 3.25 to 3.40 Å away), and lies 0.7 Å off the site. At a charge of −1, it has 2 Ga at 2.02 Å, where S had 4 Ga at 2.44 Å (of which 2 Ga are now 2.97 to 3.04 Å away), and lies 1.3 Å off the site."], "on_the_method": {"known_error": "Twenty donors' levels were 0.13 eV from measured ones on average, but the eight deeper than 0.1 eV were 0.3 off and the worst 1.2."}}, "run_times": {"this_property": ["Our DFT code, r²SCAN single point (8 atoms, 75 k-points): 6 s on 4 vCPUs (AMD EPYC).", "Our DFT code, HSE06 single point with band energies (8 atoms, 75 k-points, bands at 2 k-points): 42 s on 16 vCPUs (AMD EPYC).", "Our DFT code, r²SCAN single point with band energies (8 atoms, 147 k-points, bands at 4 k-points): 6 s on 4 vCPUs (Intel Xeon 6975P-C).", "Our DFT code, r²SCAN DFPT Γ-point phonons, permittivity and Born charges with their ground state (8 atoms, 5×5×5 k-mesh, 9×9×9 k-mesh for the density and further k-points of its own for the field's response): 46 s on 16 vCPUs (AMD EPYC).", "pydefect, finite-size charge corrections, 12 runs: 2 to 3 s each on 4 vCPUs, summing to 29 s.", "Its runs, timed or not, include those on the perfect crystal, and the semilocal search for the defect's structures."]}}